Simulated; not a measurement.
{"formula": "SrIrPdGaSn", "space_group": "P4/nmm", "property": "plasma frequency and Fermi velocity", "method": {"name": "r²SCAN", "program": "The DFT code and BoltzTraP2 26.3.1", "known_error": "In our tests on 28 metals, its plasma frequencies missed the measured ones by 13% in the median and were mostly too high, most of all in the magnets Fe and FeSn, at 1.7 and 2.6 times the measured."}, "notes": ["BoltzTraP2 interpolated the bands from 252 irreducible k-points. The sums over the Fermi surface are at 300 K, without spin–orbit coupling. The plasma frequency is Drude's, unscreened. All electrons are taken to have one mean free path λ, which isn't calculated. Correlations that make electrons heavier are left out."], "structure": {"origin_choice": 2, "cell": {"a": 4.441, "c": 10.622}, "sites": [["Sr", "2c", 0.25, 0.25, 0.226], ["Ir", "2a", 0.75, 0.25, 0], ["Pd", "2c", 0.25, 0.25, 0.6472], ["Ga", "2c", 0.25, 0.25, 0.8909], ["Sn", "2b", 0.75, 0.25, 0.5]], "relaxed_in": "r²SCAN", "starting_structure": "a calculated one from the Open Quantum Materials Database"}, "values": {"plasma_frequency_eV": 4.25, "rms_fermi_velocity_1e5_m_per_s": 5.63, "resistivity_times_mean_free_path_1e-16_ohm_m2": 16.6, "lowest_plasma_frequency_eV": 3.27, "highest_plasma_frequency_eV": 4.66, "resistivity_times_mean_free_path_along_best_axis_1e-16_ohm_m2": 14.0, "resistivity_times_mean_free_path_along_worst_axis_1e-16_ohm_m2": 26.5}, "ground_state": {"method": "r²SCAN", "program": "dft", "energy_above_hull_meV_per_atom": 56, "magnetic_order": "none"}, "notes_on_the_results": {"notes": ["The plasma frequency is 4.66 eV in the ab plane and 3.27 along c, with a root mean square of 4.25. On their own k-mesh, these sums have 0.46 states per eV and atom at the Fermi level.", "The resistivity times λ is 14.0 × 10⁻¹⁶ Ω m² in the ab plane and 26.5 along c, with a harmonic mean of 16.6."]}, "run_times": {"this_property": ["r²SCAN single point with band energies (10 atoms, 256 k-points, bands at 50 k-points): 20 s on 4 vCPUs (Intel Xeon).", "r²SCAN single point with band energies, 4 runs (10 atoms, 256 k-points): from 8 s (bands at 105 k-points) to 18 s (bands at 320 k-points) on 16 vCPUs, summing to 57 s.", "BoltzTraP2, band interpolation and Boltzmann transport, 3 runs (10 atoms, 5 bands): from 4 s (50 irreducible k-points) to 4 s (252 irreducible k-points) on 4 vCPUs (AMD EPYC), summing to 12 s.", "Together these used 17 vCPU-minutes."]}}